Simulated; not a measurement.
{"formula": "SrCl2", "space_group": "Fm-3m", "property": "the elastic constants, and the bulk, shear and Young's moduli, in HSE06+D3", "method": {"name": "small strains in HSE06, starting from the crystal as relaxed in HSE06+D3", "program": "dft", "run_in": "HSE06+D3", "as_run": ["The DFT code strained the relaxed crystal in HSE06+D3. Its stresses are corrected for a coarse k-mesh by runs of r²SCAN+rVV10."], "in_general": "The crystal is relaxed in HSE06, with D3 dispersion if its ground state is in HSE06+D3 or has layers, chains or molecules, and strained slightly along each independent direction, in its magnetic order. Each cell's atoms are relaxed on a coarse k-mesh, and r²SCAN's change of stress on a fine one corrects for that, except in magnetic, correlated or nearly gapless insulators. The moduli are Hill's means at 0 K. The DFT code relaxes the crystal and each strained cell's atoms, and gives the stresses. Our own scripts combine them and fit the constants."}, "notes": ["The DFT code strained the relaxed crystal in HSE06+D3. Its stresses are corrected for a coarse k-mesh by runs of r²SCAN+rVV10."], "structure": {"cell": {"a": 6.902}, "sites": [["Sr", "4a", 0, 0, 0], ["Cl", "8c", 0.25, 0.25, 0.25]], "relaxed_in": "HSE06+D3", "starting_structure": "a measured one from the Crystallography Open Database"}, "values": {"bulk_modulus_in_HSE06+D3_in_GPa": 40, "shear_modulus_in_HSE06+D3_in_GPa": 16, "Young's_modulus_in_HSE06+D3_in_GPa": 42}, "notes_on_the_results": {"notes": ["Elastic constants in GPa (atoms relaxed under strains of about 1%): C₁₁ = 76.8, C₁₂ = 21.0, C₄₄ = 10.6.", "A polycrystal, by Hill's mean: bulk modulus 39.6 GPa, shear modulus 15.8 GPa, Young's modulus 41.8 GPa, Poisson's ratio 0.32.", "Held at the hybrid's lattice and not its own, and with its atoms relaxed, r²SCAN+rVV10 gives a bulk modulus of 43.7 GPa and a shear modulus of 16.4 GPa."]}, "run_times": {"this_calculation": ["r²SCAN+rVV10 relaxation in a fixed cell for the elastic constants, 3 runs (3 atoms, 6×6×6 k-mesh): from 3 s (1 step) to 26 s (3 steps) on 4 vCPUs (Intel Xeon), summing to 40 s.", "HSE06+D3 relaxation in a fixed cell for the elastic constants, 2 runs (3 atoms, 4×4×4 k-mesh, 2 steps): 16 to 27 s each on 16 vCPUs (Intel Xeon).", "r²SCAN+rVV10 single point for the elastic constants, 4 runs (3 atoms): from 6 s (4×4×4 k-mesh) to 9 s (6×6×6 k-mesh) on 4 vCPUs (Intel Xeon), summing to 29 s.", "Together these used 16 vCPU-minutes."]}}